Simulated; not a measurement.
{"series": "H in the O vacancy + H on a nearby anion → the vacancy + H₂, in a cell of charge +2, at the vacancy that O76 leaves in a stack of amorphous Al₂O₃ on amorphous InGa₃Zn₂O₈, and in stacks made from the same glass, by the channel's share of In among In and Ga", "what_changes": "the channel's share of In among In and Ga, and with it the glass's own bonds and built-in field, as it rearranged when its cations were replaced. So a change between members is partly an accident of this small cell, and needn't have the sign of the mean over a film", "about": "These values are gathered from the members' own records, and the series may have further members that aren't given here. A pair of members is compared in the methods that have both. The methods disagree on it if two put it in opposite orders, each by more than any stated margin, and it's otherwise too close to tell if one is within that margin. Signs are counted likewise. A percentage is null where the mean size is within the margin. Agreement between methods doesn't show that they're right.", "quantities": [{"quantity": "the barrier from the start, in eV", "methods_and_checks": ["Plane-wave PAW DFT, with waves that fade out about a cutoff of 510 eV and end at 561, the one k-point (¼, ¼, ¼) and 0.01 eV of Gaussian smearing. A learned potential proposed each route, and r²SCAN and HSE06 each relaxed its ends and its elastic band, unless a member's note says otherwise. The other hybrids are single points on HSE06's path, and the other functionals on r²SCAN's. Each member has its own lowest route, so the partner atoms can differ, as well as what the series changes. A route has a start and an end. Each is this route's own local minimum, with the reactants or the products side by side, and their lowest form can lie well under it. Against 10 measured activation energies of H₂'s reaction with dangling bonds and of the H's loss, with zero-point terms, HSE06 was 0.35 eV off on average (16% of their size). That missed our marks, but beat predicting no change between like cases. The others' mean misses were: HISS 0.36 eV (17%), r²SCAN 0.39 eV (18%). At the Si and Ge of a channel, its barriers counted from H₂ in the gas were on average 0.33 eV too low (21%), and its energies to free an H atom 0.48 eV too high (18%). Some of the measured barriers count from H₂ dissolved in the oxide, which could move that first error by 0.1 eV (6%) either way. Those are all in Si, SiGe, SiC or SiO₂, and no other material's, passivant's or step's energy was checked."], "members": [{"member": "25%: a vacancy of O, with amorphous InGa₃Zn₂O₈", "note": "In HSE06 and r²SCAN the end's H₂ is stretched, so it is bound to the site and not free. In HSE06 an atom over 5 Å away moves by over 0.4 Å between the ends, so the energies may include a change in the stack itself. In HSE06 and r²SCAN the end lies under 0.03 eV below the top, and so is hardly a minimum. In HSE06 the path from the end has to climb at least 0.54 eV out of a well past the top, which is more than its barrier. So no rate is given that way. In HSE06 the path passes a well of at least 0.54 eV, so it is more than one step, and only one of its tops was climbed. In r²SCAN the path from the end has to climb at least 0.33 eV out of a well past the top, which is more than its barrier. So no rate is given that way. In r²SCAN the path passes a well of at least 0.33 eV, so it is more than one step, and only one of its tops was climbed. In r²SCAN another route's start, with the reactants placed otherwise, lies 0.59 eV under this one's, so the barrier from there is that much higher. The two paths differ in whether Zn49–O88, Al165–O222 and Al170–O222 change, so some of the functionals' spread may come from that.", "HSE06": 1.49, "HISS": 1.54, "r²SCAN": 1.47}, {"member": "50%: a vacancy of O, with amorphous InGaZnO₄", "note": "In HSE06 and r²SCAN the program warned that an end may lie above its minimum, which would make the barrier from it too low. In r²SCAN another route's start, with the reactants placed otherwise, lies 0.49 eV under this one's, so the barrier from there is that much higher. The two paths differ in whether Zn48–O67 changes, so some of the functionals' spread may come from that."}, {"member": "75%: a vacancy of O, with amorphous In₃GaZn₂O₈", "note": "The two paths differ in whether Al165–O222 changes, so some of the functionals' spread may come from that.", "HSE06": 1.12, "HISS": 1.28, "r²SCAN": 0.98}]}, {"quantity": "the reverse barrier, in eV", "methods_and_checks": ["Plane-wave PAW DFT, with waves that fade out about a cutoff of 510 eV and end at 561, the one k-point (¼, ¼, ¼) and 0.01 eV of Gaussian smearing. A learned potential proposed each route, and r²SCAN and HSE06 each relaxed its ends and its elastic band, unless a member's note says otherwise. The other hybrids are single points on HSE06's path, and the other functionals on r²SCAN's. Each member has its own lowest route, so the partner atoms can differ, as well as what the series changes. A route has a start and an end. Each is this route's own local minimum, with the reactants or the products side by side, and their lowest form can lie well under it. Against 10 measured activation energies of H₂'s reaction with dangling bonds and of the H's loss, with zero-point terms, HSE06 was 0.35 eV off on average (16% of their size). That missed our marks, but beat predicting no change between like cases. The others' mean misses were: HISS 0.36 eV (17%), r²SCAN 0.39 eV (18%). At the Si and Ge of a channel, its barriers counted from H₂ in the gas were on average 0.33 eV too low (21%), and its energies to free an H atom 0.48 eV too high (18%). Some of the measured barriers count from H₂ dissolved in the oxide, which could move that first error by 0.1 eV (6%) either way. Those are all in Si, SiGe, SiC or SiO₂, and no other material's, passivant's or step's energy was checked."], "members": [{"member": "25%: a vacancy of O, with amorphous InGa₃Zn₂O₈", "note": "In HSE06 and r²SCAN the end's H₂ is stretched, so it is bound to the site and not free. In HSE06 an atom over 5 Å away moves by over 0.4 Å between the ends, so the energies may include a change in the stack itself. In HSE06 and r²SCAN the end lies under 0.03 eV below the top, and so is hardly a minimum. In HSE06 the path from the end has to climb at least 0.54 eV out of a well past the top, which is more than its barrier. So no rate is given that way. In HSE06 the path passes a well of at least 0.54 eV, so it is more than one step, and only one of its tops was climbed. In r²SCAN the path from the end has to climb at least 0.33 eV out of a well past the top, which is more than its barrier. So no rate is given that way. In r²SCAN the path passes a well of at least 0.33 eV, so it is more than one step, and only one of its tops was climbed. In r²SCAN another route's start, with the reactants placed otherwise, lies 0.59 eV under this one's, so the barrier from there is that much higher. The two paths differ in whether Zn49–O88, Al165–O222 and Al170–O222 change, so some of the functionals' spread may come from that.", "HSE06": 0.01, "HISS": 0.02, "r²SCAN": 0.0}, {"member": "50%: a vacancy of O, with amorphous InGaZnO₄", "note": "In HSE06 and r²SCAN the program warned that an end may lie above its minimum, which would make the barrier from it too low. In r²SCAN another route's start, with the reactants placed otherwise, lies 0.49 eV under this one's, so the barrier from there is that much higher. The two paths differ in whether Zn48–O67 changes, so some of the functionals' spread may come from that.", "r²SCAN": 0.82}, {"member": "75%: a vacancy of O, with amorphous In₃GaZn₂O₈", "note": "The two paths differ in whether Al165–O222 changes, so some of the functionals' spread may come from that.", "HSE06": 0.38, "HISS": 0.48, "r²SCAN": 0.4}]}, {"quantity": "the reaction energy, in eV", "methods_and_checks": ["Plane-wave PAW DFT, with waves that fade out about a cutoff of 510 eV and end at 561, the one k-point (¼, ¼, ¼) and 0.01 eV of Gaussian smearing. A learned potential proposed each route, and r²SCAN and HSE06 each relaxed its ends and its elastic band, unless a member's note says otherwise. The other hybrids are single points on HSE06's path, and the other functionals on r²SCAN's. Each member has its own lowest route, so the partner atoms can differ, as well as what the series changes. A route has a start and an end. Each is this route's own local minimum, with the reactants or the products side by side, and their lowest form can lie well under it. Against 10 measured activation energies of H₂'s reaction with dangling bonds and of the H's loss, with zero-point terms, HSE06 was 0.35 eV off on average (16% of their size). That missed our marks, but beat predicting no change between like cases. The others' mean misses were: HISS 0.36 eV (17%), r²SCAN 0.39 eV (18%). At the Si and Ge of a channel, its barriers counted from H₂ in the gas were on average 0.33 eV too low (21%), and its energies to free an H atom 0.48 eV too high (18%). Some of the measured barriers count from H₂ dissolved in the oxide, which could move that first error by 0.1 eV (6%) either way. Those are all in Si, SiGe, SiC or SiO₂, and no other material's, passivant's or step's energy was checked."], "members": [{"member": "25%: a vacancy of O, with amorphous InGa₃Zn₂O₈", "note": "In HSE06 and r²SCAN the end's H₂ is stretched, so it is bound to the site and not free. In HSE06 an atom over 5 Å away moves by over 0.4 Å between the ends, so the energies may include a change in the stack itself. In HSE06 and r²SCAN the end lies under 0.03 eV below the top, and so is hardly a minimum. In HSE06 the path from the end has to climb at least 0.54 eV out of a well past the top, which is more than its barrier. So no rate is given that way. In HSE06 the path passes a well of at least 0.54 eV, so it is more than one step, and only one of its tops was climbed. In r²SCAN the path from the end has to climb at least 0.33 eV out of a well past the top, which is more than its barrier. So no rate is given that way. In r²SCAN the path passes a well of at least 0.33 eV, so it is more than one step, and only one of its tops was climbed. In r²SCAN another route's start, with the reactants placed otherwise, lies 0.59 eV under this one's, so the barrier from there is that much higher. The two paths differ in whether Zn49–O88, Al165–O222 and Al170–O222 change, so some of the functionals' spread may come from that.", "HSE06": 1.49, "HISS": 1.51, "r²SCAN": 1.47}, {"member": "50%: a vacancy of O, with amorphous InGaZnO₄", "note": "In HSE06 and r²SCAN the program warned that an end may lie above its minimum, which would make the barrier from it too low. In r²SCAN another route's start, with the reactants placed otherwise, lies 0.49 eV under this one's, so the barrier from there is that much higher. The two paths differ in whether Zn48–O67 changes, so some of the functionals' spread may come from that.", "HSE06": 0.38, "HISS": 0.46, "r²SCAN": 0.15}, {"member": "75%: a vacancy of O, with amorphous In₃GaZn₂O₈", "note": "The two paths differ in whether Al165–O222 changes, so some of the functionals' spread may come from that.", "HSE06": 0.74, "HISS": 0.8}]}]}